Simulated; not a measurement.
{"formula": "Au2O2(SO4)", "space_group": "Pc", "property": "effective masses", "method": {"name": "r²SCAN without spin–orbit coupling or phonons, as the bare bands' conductivity masses, averaged over each edge's carriers at 300 K", "program": "The DFT code and BoltzTraP2 26.3.1"}, "notes": ["A carrier's mass is the harmonic mean over directions.", "The distance to the next band is the least at one k-point, among the states within 0.1 eV of the edge.", "Spin–orbit coupling on its heavy atoms can change the masses markedly.", "Coordinates of k are in the reciprocal axes of the conventional cell.", "The remaining notes are on the crystal's structure and ground state.", "In our tests on compounds of Rh, Ir, Pd, Pt or Au with oxygen or a halogen, the gap in r²SCAN was typically 30 to 50% narrower than HSE06's, which may itself be too wide."], "caution": "Some of these results are doubtful; see the notes after them.", "values": {"electron_mass_mₑ": 4.6, "electron_masses_by_direction_mₑ": {"along b": 2.6, "at 20° from the normal to the bc plane": 4.9, "at 15° from [10−1]": 15}, "electron_density_of_states_mass_mₑ": 6.6, "effective_density_of_conduction_states_at_300_K_per_cm3": 4.3e+20, "conduction_bottom_at": "near k = (0.21, 0, −0.26)", "distance_to_the_next_conduction_band_eV": 0.0, "hole_mass_mₑ": 7.4, "hole_masses_by_direction_mₑ": {"along b": 4.8, "at 8° from [10−1]": 7.4, "at 13° from [101]": 16}, "hole_density_of_states_mass_mₑ": 7.1, "effective_density_of_valence_states_at_300_K_per_cm3": 4.8e+20, "valence_top_at": "zone-boundary point k = (0.5, 0, 0)", "distance_to_the_next_valence_band_eV": 0.0}, "structure": {"cell": {"a": 7.077, "b": 4.566, "c": 7.755, "beta": 104.54}, "sites": [["Au", "2a", 0, 0.1691, 0], ["Au", "2a", 0.3582, 0.3209, 0.6098], ["S", "2a", 0.6826, 0.175, 0.1979], ["O", "2a", 0.1176, 0.5056, 0.1365], ["O", "2a", 0.2415, 0.0123, 0.9632], ["O", "2a", 0.5167, 0.3253, 0.2444], ["O", "2a", 0.6334, 0.1351, 0.6498], ["O", "2a", 0.7341, 0.3239, 0.0454], ["O", "2a", 0.8536, 0.1838, 0.3543]], "relaxed_in": "r²SCAN", "starting_structure": "a calculated one from the Alexandria database"}, "ground_state": {"method": "r²SCAN", "program": "dft", "energy_above_hull_meV_per_atom": 80, "magnetic_order": "none"}, "notes_on_the_results": {"notes": ["The gap of these bands, 1.32 eV, is well under HSE06's with spin–orbit coupling, 2.61, so their edges may be other states than the real ones, or have other shapes."], "on_the_method": {"known_error": "We have no test on bands as narrow as its electrons' and holes', whose masses depend strongly on the functional, and whose real carriers often hop as small polarons."}}, "run_times": {"this_property": ["r²SCAN single point with band energies, 5 runs (18 atoms, 36 k-points): from 12 s (bands at 66 k-points) to 29 s (bands at 320 k-points) on 16 vCPUs (AMD EPYC), summing to 1.7 min.", "r²SCAN single point with band energies (18 atoms, 36 k-points, bands at 1 k-point): 13 s on 4 vCPUs (AMD EPYC).", "BoltzTraP2, band interpolation and Boltzmann transport (18 atoms, 6 bands, 428 irreducible k-points): 5 s on 4 vCPUs (AMD EPYC).", "Together these used 29 vCPU-minutes."]}}